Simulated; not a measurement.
{"formula": "OsSbS", "space_group": "P2_1/c", "property": "band gap under pressure", "method": {"name": "r²SCAN, from cells of slightly less and more volume with the shape and atoms relaxed, at 0 K", "program": "dft", "known_error": "In our tests of r²SCAN on nine mostly stiff crystals without moments, the gap's dE/d ln V was on average 1.0 eV from the measured one and its dE/dP 7 meV per GPa, though a soft crystal's error per GPa can be many times that."}, "notes": ["The slopes leave out spin–orbit coupling, which can change them.", "The remaining notes are on the crystal's structure and ground state.", "The gap in r²SCAN is typically 20 to 30% too narrow, by our tests."], "structure": {"cell": {"a": 6.243, "b": 6.164, "c": 6.252, "beta": 111.48}, "sites": [["Os", "4e", 0.2044, 0.0132, 0.1978], ["Sb", "4e", 0.3509, 0.6296, 0.1277], ["S", "4e", 0.1466, 0.1323, 0.8197]], "relaxed_in": "r²SCAN", "starting_structure": "a calculated one from the Materials Project"}, "values": {"gap_slope_with_pressure_meV_per_GPa": 9.0, "gap_slope_with_log_volume_eV": -1.44, "least_direct_gap_slope_with_log_volume_eV": -2.87, "hydrostatic_bulk_modulus_GPa": 159}, "ground_state": {"method": "r²SCAN", "program": "dft", "energy_above_hull_meV_per_atom": 0, "band_gap_eV": 1.34, "band_gap_with_spin_orbit_eV": 1.27, "magnetic_order": "none"}, "notes_on_the_results": {"notes": ["With 2% less and more volume (steps of 0.02 in ln V), and the shape and atoms relaxed, the pressure changes by +3.35 and −3.03 GPa, which is a bulk modulus of 159 GPa. Each 1% of volume changes a by 0.35%, b by 0.30% and c by 0.36%, and the angles too.", "The r²SCAN gap changes by +28 meV when squeezed and by −29 meV when stretched, so dE/d ln V is −1.44 eV and dE/dP is 9.0 meV per GPa.", "The least direct gap changes by +57 meV when squeezed and by −58 meV when stretched, so its dE/d ln V is −2.87 eV and its dE/dP is 18.0 meV per GPa."]}, "run_times": {"this_property": ["r²SCAN relaxation in a fixed cell, 7 runs (12 atoms, 180 k-points): from 15 s (4 steps) to 26 s (5 steps) on 16 vCPUs (AMD EPYC), summing to 2.1 min.", "r²SCAN single point with band energies, 3 runs (12 atoms): from 14 s (48 k-points, bands at 54 k-points) to 22 s (40 k-points, bands at 69 k-points) on 4 vCPUs (AMD EPYC), summing to 50 s.", "Together these used 37 vCPU-minutes."]}}